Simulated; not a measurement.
{"formula": "Bi3NF6", "space_group": "Pbcm", "property": "lattice thermal conductivity", "of": {"temperature_K": 300}, "method": {"name": "the phonons' Boltzmann equation with three-phonon, four-phonon and isotope scattering, and wave-like tunnelling between branches, on forces from r²SCAN", "program": "The DFT code, phono3py 4.13 and FourPhonon 1.3, with our own scripts for the force constants", "known_error": "In our tests near 300 K, some in PBEsol, crystals that were too anharmonic for this method or had imaginary modes came out at 0.3 to 4 times the measured value."}, "notes": ["The crystal is taken as perfectly ordered, and any mixing of its elements on one kind of site, as in a solid solution, would usually lower the conductivity, and greatly if their masses differ widely.", "An element's sites are numbered in the order in which the structure lists them.", "Wavevectors q are in the reciprocal axes of the conventional cell.", "The vibrations are calculated without spin–orbit coupling, which can shift them with such heavy atoms.", "The remaining notes are on the crystal's structure and ground state.", "Without spin–orbit coupling, the gap in r²SCAN of a compound of Pb, Bi or Po can be far wider than the real one, as it is in PbTe and Bi₂Te₃.", "With spin–orbit coupling a gap in r²SCAN is usually too narrow, so it needn't be nearer the real one than the gap without."], "caution": "Some of these results are doubtful; see the notes after them.", "structure": {"cell": {"a": 5.791, "b": 5.712, "c": 18.61}, "sites": [["Bi", "4d", 0.2187, 0.0293, 0.25], ["Bi", "8e", 0.2968, 0.0098, 0.5685], ["N", "4c", 0.5133, 0.25, 0], ["F", "4c", 0.0087, 0.25, 0], ["F", "4d", 0.3908, 0.3795, 0.25], ["F", "8e", 0.028, 0.736, 0.1784], ["F", "8e", 0.3742, 0.047, 0.1281]], "relaxed_in": "r²SCAN", "starting_structure": "a calculated one from the Materials Project"}, "values": {"conductivity_W_per_m_K": null}, "ground_state": {"method": "r²SCAN", "program": "dft", "energy_above_hull_meV_per_atom": 66, "magnetic_order": "none"}, "notes_on_the_results": {"notes": ["The conductivity isn't settled, since at 300 K the calculated widths of its phonons are on average 9.9% of their frequencies, and we trust this perturbation theory only up to 8%. The fitted force constants give no imaginary phonon.", "The solution itself came to 0.96 W/(m K), as a mean over directions. That and the figures below may be far off, and count as no values. In our tests, crystals that were too anharmonic mostly came out at 0.4 to 0.9 times their measured conductivities, but CuI at 4 times. The force constants were fitted to the forces in 36 randomly displaced supercells, with Born charges found by perturbation theory with r²SCAN.", "By direction, the solution came to 0.88 W/(m K) along a, 1.18 along b and 0.81 along c.", "The heat capacity is 2.40 MJ/(m³ K). In displacements as large as classical thermal motion's, the cubic forces are 18% of the harmonic ones. The strongest bonds set that figure, which says little of a loosely held atom. Over all the modes, most of which carry little heat, the phonons' widths are on average 9.9% of their frequencies. Four-phonon collisions make 14% of the scattering of those that carry the heat.", "Half of the heat is carried by phonons below 42 cm⁻¹, and nine tenths below 485, in a spectrum that reaches 649. Half is carried by free paths of over 2.4 nm, in modes that hold 2.0% of the heat capacity. Half is carried by phonons that are faster than 1.6 km/s, and half by those that live longer than 1.9 ps. These medians follow whichever modes still carry the heat, so more scattering can raise them.", "By frequency, in steps of 100 cm⁻¹ from zero, the shares of the heat are 69, 9, 5, 3, 7 and 6%, with 1% above 600. By branch, counted from the lowest at each wavevector, the first 6 carry 13, 16, 6, 9, 7 and 2%, and the other 114 together 47%.", "These are the 8 modes with the largest shares of the heat on this mesh of 147 wavevectors, each with its number of equivalent wavevectors, its frequency, speed and lifetime, and their joint share: branch 2 at q = (0, 0, 1/3), ×2, 13 cm⁻¹, 2.1 km/s, 27 ps, 3.5%; branch 4 at q = (1/7, 0, 0), ×2, 30 cm⁻¹, 3.4 km/s, 6.5 ps, 3.3%; branch 2 at q = (1/7, 0, 1/3), ×4, 20 cm⁻¹, 1.7 km/s, 12 ps, 2.2%; branch 2 at q = (1/7, 1/7, 1/3), ×8, 25 cm⁻¹, 1.7 km/s, 6.0 ps, 2.1%; branch 2 at q = (0, 1/7, 1/3), ×4, 20 cm⁻¹, 1.9 km/s, 7.9 ps, 2.0%; branch 1 at q = (1/7, 0, 0), ×2, 15 cm⁻¹, 1.7 km/s, 15 ps, 1.9%; branch 1 at q = (0, 0, 1/3), ×2, 11 cm⁻¹, 1.8 km/s, 20 ps, 1.8%; branch 5 at q = (0, 1/7, 1/3), ×4, 33 cm⁻¹, 2.6 km/s, 3.9 ps, 1.8%. The modes nearest Γ also stand for the longer waves that the mesh misses, so their shares, and those of the lowest frequencies, depend on the mesh.", "It would be 8% higher without four-phonon scattering, the same with one isotope of each element, and the same by relaxation times, which treat every collision as resisting the flow. Tunnelling between modes gives 54% of it, or 0.52 W/(m K), which is left out of the shares of the heat above. Our own correction for the longest sound waves, which phono3py's mesh samples poorly, gives 6% of the conductivity. In grains of 100 nm, whose walls scatter every phonon, it is 0.92 W/(m K), or 96% as much. That includes 0.52 W/(m K) of tunnelling, which was calculated again with the walls' scattering added to the modes' widths. Of the heat in those grains, tunnelling aside, half is carried below 45 cm⁻¹ and nine tenths below 487, and the lowest three branches carry 32%. With tunnelling, the conductivity within such a grain is 0.85 W/(m K) along a, 1.15 along b and 0.77 along c. Tunnelling isn't calculated again for the mean values without four-phonon scattering and with one isotope of each element, but is held at 0.52 W/(m K).", "By the fitted force constants, the lowest optical mode at Γ is 25 cm⁻¹, moving the atoms mostly along b, with 92% of its kinetic energy on Bi (92% on Bi2); and the lowest mode of the waves that double the cell, at q = (0, 0, 1/2), is 16 cm⁻¹, moving the atoms mostly along b, with 86% of its kinetic energy on Bi (64% on Bi2 and 21% on Bi1) and 12% on F. Under 40 cm⁻¹ the fit can be off by tens of cm⁻¹, and can hide a weak instability. A mode can be low because its atoms are heavy, so these shares needn't show which atom is held most loosely.", "At 300 K its phonons are strongly damped. Heat then also shifts their frequencies, which is left out, and can change the value by a third or more.", "In its harmonic spectrum, by frozen waves, a mode at Γ or on the zone's boundary is too soft, beside the calculation's noise, to be sure of its frequency or that it's real.", "The remaining notes are on the crystal's structure and ground state.", "The ground state's band edges weren't searched for again with spin–orbit coupling, so its gap with that may be too wide."]}, "run_times": {"this_property": ["Drawing of randomly displaced supercells: 4 s on 4 vCPUs (AMD EPYC).", "r²SCAN single point, 40 runs: from 15 s (120 atoms, 2 k-points) to 65 s (200 atoms, 3 k-points) on 16 vCPUs (AMD EPYC), summing to 24 min.", "r²SCAN DFPT permittivity and Born charges with their ground state (40 atoms, 18 k-points, further k-points of its own for the field's response): 63 s on 16 vCPUs (AMD EPYC).", "phono3py and FourPhonon, phonon Boltzmann transport with three-phonon scattering and randomly sampled four-phonon processes, after a fit of force constants to given forces (40 atoms, 147 three-phonon q-points): 11 min on 16 vCPUs (AMD EPYC).", "Together these used 9.7 vCPU-hours."]}}